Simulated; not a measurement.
{"formula": "KAlH4", "space_group": "I4_1/a", "property": "relaxed structure and formation energy", "method": {"name": "r²SCAN", "program": "dft", "known_error": "On compounds other than oxides and halides in our tests, it missed measured formation enthalpies by 0.06 eV per atom and volumes by 1.6% on average. Its competing phases and elements may have used any of our builds. Put on one zero, their energies agreed within 0.13 meV per atom in nine of ten, but about one magnetic run in fifty ended in another state."}, "notes": ["A learned potential took the relaxation's first steps, and DFT finished it. No distortion of lower symmetry was looked for, except any that an order of spins or orbitals brings, so the crystal may be unstable against one.", "The hull is built from a list of measured and predicted phases of these elements, in the same method. Most of those were relaxed by a learned potential and then loosely by DFT, which in a few left the potential's cell as it was.", "The formation energy leaves out zero-point energy, which matters with so much hydrogen.", "The formation energy is relative to bcc K, fcc Al and H₂ molecules.", "The gap in r²SCAN is typically 20 to 30% too narrow, by our tests."], "caution": "Some of these results are doubtful; see the notes after them.", "structure": {"origin_choice": 2, "cell": {"a": 5.346, "c": 12.599}, "sites": [["K", "4a", 0, 0.25, 0.125], ["Al", "4b", 0, 0.25, 0.625], ["H", "16f", 0.094, 0.0167, 0.6974]], "relaxed_in": "r²SCAN", "before_relaxation": {"source": "a calculated one from the Materials Project", "space_group": "I4_1/a", "origin_choice": 2, "cell": {"a": 5.341, "c": 12.503}, "sites": [["K", "4a", 0, 0.25, 0.125], ["Al", "4b", 0, 0.25, 0.625], ["H", "16f", 0.0967, 0.0179, 0.6981]]}}, "values": {"formation_energy_eV_per_atom": -0.269, "energy_above_hull_meV_per_atom": 0, "cohesive_energy_eV_per_atom": 2.57, "band_gap_eV": 5.16, "gap_is_direct": false, "least_direct_gap_eV": 5.43, "density_g_per_cm3": 1.29, "volume_Å3_per_atom": 15.0, "magnetic_order": "none", "dimensions_of_bonding": 3, "is_polar": false, "nearest_neighbours_Å": {"Al–H": 1.63, "K–H": 2.7}, "neighbours": {"K": "8 H (4 at 2.70 and 4 at 2.75 Å) [KH₈ triangular dodecahedron]", "Al": "4 H at 1.63 Å [AlH₄ tetrahedron]", "H": "1 Al at 1.63 Å and 2 K at 2.70 and 2.75 Å"}, "shortest_distances_of_other_pairs_Å": {"K–Al": 3.78}, "lowest_mixture_of_other_formulas": [{"formula": "K2AlH5", "space_group": "P4/mmm", "share_of_atoms": 0.667, "formation_energy_eV_per_atom": -0.317, "structure_is_by_analogy": true}, {"formula": "AlH3", "space_group": "R-3c", "share_of_atoms": 0.333, "formation_energy_eV_per_atom": -0.068, "structure_is_from": "the Materials Project"}], "energy_above_that_mixture_meV_per_atom": -35}, "measured": ["Measured on KAlH4 (Pnma): density 1.24 g/cm³.", "Measured on KAlH4 (phase not stated): density 1.28 g/cm³ (experimental density, tetragonal).", "Measured on KAlH4 (Pnma): formation enthalpy -0.3173 eV/atom (single crystal, 298 K).", "Measured on KAlH4 (Pnma): formation enthalpy -183.7 kJ/mol (single crystal, 298 K).", "Measured: volume 15.62 Å³/atom (diffraction)."], "notes_on_the_results": {"notes": ["Another structure of this formula, one from the Materials Project in space group Pnma, lies 5 meV per atom below the crystal, which counts as a tie, and has nearly the same volume.", "The relaxed crystal is itself among the listed phases, one from the Materials Project, and the Materials Project or the COD lists a sample in its space group.", "No moments survive from a start with parallel spins.", "The band gap is indirect, from a point near k = (0.27, 0.17, 0) to Γ. The least direct gap lies at a point near k = (0.06, 0.06, 0). Here k is in the reciprocal axes of the conventional cell."]}, "run_times": {"relaxation_and_ground_state": ["The learned potential PET-MAD, first guess at the structure, which DFT may not use (12 atoms): 15 s on 4 vCPUs (AMD EPYC).", "r²SCAN single point, 2 runs (12 atoms): 7 s (200 k-points) and 8 s (75 k-points, spin-polarised) on 4 vCPUs (Intel Xeon).", "r²SCAN relaxation (12 atoms, 75 k-points, 5 steps): 9 s on 4 vCPUs (Intel Xeon).", "r²SCAN single point with band energies, 4 runs (12 atoms, 75 k-points): from 6 s (bands at 28 k-points) to 8 s (bands at 50 k-points) on 4 vCPUs (Intel Xeon), summing to 27 s.", "Together these used 4.4 vCPU-minutes."]}}